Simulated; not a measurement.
{"formula": "Cu2ZnSiTeSe3", "space_group": "Cm", "property": "electronic permittivity and Born charges", "method": {"name": "HSE06 perturbation theory, with the ions held, on the structure from r²SCAN", "program": "dft", "known_error": "In our tests of HSE06 on 19 crystals without moments, the electronic permittivity was typically 2% from the measured one, and at worst 35% too low."}, "notes": ["Those differ slightly, which adds to the error of any difference between the runs, and can by itself fail a check.", "The indices and the reflectance, at normal incidence, hold well below the gap and above the vibrations, and the polarisability is by Clausius and Mossotti's relation. A single permittivity is a mean over directions, and the single index and the reflectance follow from the mean electronic permittivity. The principal indices are listed lowest first, and the birefringence is their spread.", "Tensors have x along a and y in the plane of a and b, and a Born tensor is that of the atom at its site's listed position, with a row for each direction of the field. An element's sites are numbered in the structure's order.", "The structure's stability wasn't tested in HSE06.", "The values leave out spin–orbit coupling.", "The remaining notes are on the crystal's structure and ground state.", "r²SCAN puts Cu's and Ag's filled d levels too high, so such a compound's gap is typically 0.6 to 1.1 eV too narrow, and can close."], "caution": "Some of these results are doubtful; see the notes after them.", "structure": {"cell": {"a": 8.013, "b": 7.932, "c": 6.888, "beta": 124.97}, "sites": [["Cu", "4b", 0, 0.2351, 0], ["Zn", "2a", 0.4957, 0, 0.4789], ["Si", "2a", 0.9779, 0, 0.4797], ["Te", "2a", 0.3614, 0, 0.7488], ["Se", "2a", 0.873, 0, 0.7303], ["Se", "4b", 0.3649, 0.264, 0.2343]], "relaxed_in": "r²SCAN", "starting_structure": "a calculated one from the Open Quantum Materials Database"}, "values": {"electronic_permittivity": 7.7, "refractive_index": 2.77, "principal_refractive_indices": [2.729, 2.768, 2.825], "birefringence": 0.095, "reflectance_below_the_gap": 0.221, "electronic_polarisability_Å3_per_formula_unit": 29.6, "electronic_permittivity_tensor": [[7.66, 0, 0.03], [0, 7.45, 0], [0.03, 0, 7.98]], "born_charges_e": [{"site": "Cu", "mean": 0.83, "tensor": [[0.83, 0.07, -0.01], [-0.07, 0.78, 0.09], [0.03, 0.03, 0.89]]}, {"site": "Zn", "mean": 2.23, "tensor": [[2.48, 0, -0.02], [0, 2.57, 0], [-0.05, 0, 1.64]]}, {"site": "Si", "mean": 2.55, "tensor": [[2.54, 0, -0.03], [0, 2.62, 0], [0.04, 0, 2.48]]}, {"site": "Te", "mean": -1.21, "tensor": [[-1.85, 0, 0.06], [0, -0.65, 0], [-0.03, 0, -1.12]]}, {"site": "Se1", "mean": -1.76, "tensor": [[-2.45, 0, 0.17], [0, -1.12, 0], [0.21, 0, -1.7]]}, {"site": "Se2", "mean": -1.74, "tensor": [[-1.19, -0.08, -0.08], [-0.03, -2.49, -0.12], [-0.12, -0.16, -1.54]]}]}, "ground_state": {"method": "r²SCAN", "program": "dft", "energy_above_hull_meV_per_atom": 30, "magnetic_order": "none"}, "notes_on_the_results": {"notes": ["The field's first k-mesh was too coarse, so HSE06's response is from a finer one.", "Where the gap without exact exchange is narrow or closed, as it is here, HSE06's electronic permittivity can be far off."]}, "run_times": {"this_property": ["HSE06 single point (8 atoms, 48 k-points): 25 s on 16 vCPUs (AMD EPYC).", "HSE06 DFPT permittivity and Born charges with their ground state (8 atoms, 48 k-points): 16 min on 16 vCPUs (AMD EPYC).", "HSE06 DFPT permittivity and Born charges with their ground state (8 atoms, 180 k-points, 6×6×6 k-mesh for the field's response in a reduced basis, 10×10×10 k-mesh for the sum of the electric susceptibility, 18-point k-mesh for the exact exchange in that response): 29 min on 32 vCPUs (AMD EPYC).", "r²SCAN DFPT permittivity and Born charges with their ground state (8 atoms, 48 k-points): 2.1 min on 16 vCPUs (AMD EPYC).", "r²SCAN DFPT permittivity and Born charges with their ground state (8 atoms, 245 k-points, further k-points of its own for the field's response): 96 s on 16 vCPUs (AMD EPYC).", "Together these used 21 vCPU-hours."]}}